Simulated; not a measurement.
{"material": "P4₂/mnm RuO₂(110) on P2₁3 CoSi(100)", "family": "joints between two conductors", "design": {"substrate": "CoSi", "film": "RuO2", "fit": 1}, "method": "One abrupt interface between two stoichiometric slabs in vacuum, at 0 K, with the film strained to the substrate. Indices are on the axes of each space group's standard setting. Each crystal was relaxed beforehand in r²SCAN+rVV10 in VASP. The learned potential PET-MAD ranked its faces and endings, and with D3 chose the arrangement, and but for magnetic metals and some other magnets set the film's thinning and inner displacements and each slab's far face, which DFT holds as they are. r²SCAN+rVV10 in our DFT code (PAW, 480 eV, dipole correction) relaxed up to 6 Å on each side of the interface, and the same atoms of each slab alone, for up to three pairs of endings. The values are those of the pair with the highest work of separation less the cost of its two cuts, which is the potential's less what the bare slabs gain in DFT.", "check_against_measurements": {"summary": "The works were compared with published values for 30 pairs. The 6 pairs of solid elements, whose values rest on estimated surface energies, were 0.27 J/m² off (root mean square), but the 24 of a metal on a carbide, nitride or boride, mostly measured as liquid drops and then raised by 28% (the median by which the solid metals' calculated surface energies exceed their liquids' measured surface tensions), were 1.3 J/m² too high on average, and their differences hardly beat predicting none (1.15 against 1.26 J/m²). The work functions of 41 faces, nearly all of elements, were 0.31 eV off, and 0.11 eV too low on average. Works between other compounds, and the distance, are unchecked. About a fifth of the library was added after this comparison: most of its magnets, ordered alloys and semimetals, every crystal of over 24 atoms, and those with Pr, Nd or a noble gas.", "properties": {"work of separation": {"bar": "missed, with an error in a change of 1.18 J/m², against a bar of 0.45 and 1.44 for predicting no change", "least_change_taken_as_resolved": "1.45 J/m²"}, "contact potential": {"bar": "missed, with an error in a change of 0.41 eV, against a bar of 0.30 and 0.82 for predicting no change", "least_change_taken_as_resolved": "0.45 eV"}}}, "warnings": ["Nothing tests how far the two crystals would react in time, or whether this interface could be grown. Other faces, endings or oxygen contents can give very different values."], "substrate": {"formula": "CoSi", "space_group": "P2_13", "lattice_lengths_A": [4.376, 4.376, 4.376], "face": "(100)", "cells_in_the_ending": 1, "outer_planes_before_relaxing": "CoSi, CoSi at 0.9 Å, CoSi at 2.2 Å", "on_the_relaxed_bare_face": "each element's outermost atom lies at a depth of 0.0 Å for Si and 0.0 Å for Co", "bare_work_function_eV": 4.6}, "film": {"formula": "RuO2", "space_group": "P4_2/mnm", "lattice_lengths_A": [4.469, 4.469, 3.11], "face": "(110)", "cells_in_the_ending": 1, "outer_planes_before_relaxing": "O, Ru₂O₂ at 1.2 Å, O at 2.5 Å", "on_the_relaxed_bare_face": "each element's outermost atom lies at a depth of 0.0 Å for O and 1.1 Å for Ru", "note": "The lattice lengths are the unstrained crystal's, and the bare levels the strained film's.", "bare_work_function_eV": 5.49}, "fit": "2 cells of RuO₂(110) on 2 of CoSi(100), with [1-10] along [011], in 38.3 Å² and 96 atoms; the film is strained by −0.5% and −2.1% in the plane and +0.5% along its normal", "values": {"work_of_separation_J_per_m2": 2.41, "shortest_distance_across_A": 1.64, "contact_potential_eV": 0.88}, "standard_errors": {}, "definitions": {"work_of_separation_J_per_m2": "The energy to part the interface into two relaxed slabs, with the film still strained.", "shortest_distance_across_A": "The shortest distance between an atom of the substrate and one of the film.", "contact_potential_eV": "The film's work function less the substrate's, on the bare faces that join."}, "search": ["the learned potential PET-MAD, with D3's dispersion, relaxed 32 placings, and has a work of separation of 2.45 J/m² for this one", "CoSi ends, before relaxing and in one cell of its face, in CoSi, CoSi at 0.9 Å, CoSi at 2.2 Å", "RuO₂ ends, before relaxing and in one cell of its face, in O, Ru₂O₂ at 1.2 Å, O at 2.5 Å"], "other_endings": [], "bonding": "shortest distance across 1.64 Å (O–Si, the film's atom first); contacts within 1.17 times their covalent radii and 0.7 Å of both atoms' shortest: O–Si 5.2 per nm² at 1.64–1.79 Å, O–Co 5.2 per nm² at 1.94–1.99 Å, Ru–Si 2.6 per nm² at 2.48 Å", "structure": {"cell_A": [[4.376, 4.376, 0.0], [-4.376, 4.376, 0.0], [0.0, 0.0, 38.4]], "symbols": "Co Si Si Co Co Si Si Co Co Si Si Co Co Si Si Co Co Si Si Co Co Si Si Co Co Si Si Co Co Si Si Co Co Si Si Co Co Si Si Co Co Si Si Co Co Si Si Co O Ru Ru O O O O Ru Ru O O O O Ru Ru O O O O Ru Ru O O O O Ru Ru O O O O Ru Ru O O O O Ru Ru O O O O Ru Ru O O O", "substrate_atoms": 48, "positions_from_the_learned_potential_A": [[0.47, 1.76, 6.79], [-1.71, 6.94, 6.72], [0.42, 3.94, 7.36], [-1.73, 4.79, 7.6], [1.74, 2.65, 8.87], [-0.41, 6.15, 8.86], [-2.61, 4.78, 9.68], [-0.46, 8.28, 9.76], [0.46, 1.72, 11.01], [-1.78, 6.97, 11.05], [0.41, 3.97, 11.86], [-1.73, 4.83, 11.91], [1.73, 2.64, 13.18], [-0.41, 6.15, 13.23], [-2.59, 4.77, 14.04], [3.9, 3.91, 14.09], [0.47, 1.68, 15.33], [-1.78, 6.96, 15.4], [0.41, 3.95, 16.22], [-1.72, 4.84, 16.26], [1.72, 2.63, 17.44], [-0.42, 6.19, 17.72], [-2.76, 4.77, 18.25], [3.81, 3.93, 18.65], [0.47, 6.13, 6.79], [-1.71, 2.56, 6.72], [0.42, 8.32, 7.36], [2.64, 4.79, 7.6], [-2.64, 2.65, 8.87], [-0.41, 1.77, 8.86], [1.77, 4.78, 9.68], [-0.46, 3.9, 9.76], [0.46, 6.1, 11.01], [-1.78, 2.59, 11.05], [0.41, 8.34, 11.86], [2.64, 4.83, 11.91], [1.73, 7.02, 13.18], [-0.41, 1.78, 13.23], [1.78, 4.78, 14.05], [-0.46, 3.91, 14.09], [0.46, 6.08, 15.34], [-1.75, 2.57, 15.42], [0.36, 8.31, 16.22], [2.68, 4.84, 16.31], [1.7, 7.02, 17.45], [-0.45, 1.75, 18.02], [1.68, 4.83, 18.42], [-0.42, 3.96, 18.32], [-0.01, 6.9, 31.68], [-2.2, 4.71, 30.39], [1.08, 5.81, 30.57], [-1.94, 2.78, 30.53], [-0.27, 4.45, 30.53], [-0.01, 6.9, 29.27], [-2.2, 4.72, 28.52], [-0.01, 6.9, 27.33], [-1.1, 3.62, 27.3], [0.24, 4.96, 27.32], [1.93, 6.65, 27.32], [-2.2, 4.71, 26.07], [-0.01, 6.9, 25.38], [-2.21, 4.71, 24.15], [1.09, 5.8, 24.12], [-1.95, 2.78, 24.16], [-0.26, 4.46, 24.11], [0.01, 6.93, 22.88], [-2.26, 4.67, 22.23], [-0.04, 6.79, 20.96], [-1.15, 3.55, 21.05], [0.23, 4.88, 21.06], [1.88, 6.6, 20.83], [-2.1, 4.8, 19.75], [2.18, 4.72, 31.68], [-0.01, 2.52, 30.39], [3.27, 3.62, 30.57], [0.25, 0.6, 30.53], [1.92, 2.26, 30.53], [2.18, 4.71, 29.27], [-0.01, 2.53, 28.52], [2.18, 4.71, 27.33], [1.08, 1.43, 27.3], [2.43, 2.78, 27.32], [4.11, 4.46, 27.32], [-0.01, 2.52, 26.07], [2.18, 4.71, 25.38], [-0.02, 2.52, 24.16], [3.26, 3.62, 24.12], [0.24, 0.58, 24.17], [1.92, 2.28, 24.12], [2.21, 4.75, 22.87], [-0.09, 2.42, 22.23], [2.18, 4.64, 20.8], [1.06, 1.43, 21.04], [2.4, 2.72, 21.03], [4.16, 4.36, 20.54], [-0.14, 2.49, 19.62]], "relaxed_positions_A": [[0.47, 1.76, 6.79], [-1.71, 6.94, 6.72], [0.42, 3.94, 7.36], [-1.73, 4.79, 7.6], [1.74, 2.65, 8.87], [-0.41, 6.15, 8.86], [-2.61, 4.78, 9.68], [-0.46, 8.28, 9.76], [0.46, 1.72, 11.01], [-1.78, 6.97, 11.05], [0.41, 3.97, 11.86], [-1.73, 4.83, 11.91], [1.73, 2.64, 13.18], [-0.41, 6.15, 13.23], [-2.59, 4.78, 14.05], [3.91, 3.92, 14.08], [0.47, 1.69, 15.36], [-1.78, 6.97, 15.42], [0.41, 3.95, 16.23], [-1.72, 4.83, 16.3], [1.72, 2.64, 17.49], [-0.42, 6.21, 17.73], [-2.78, 4.78, 18.28], [3.79, 3.95, 18.67], [0.47, 6.13, 6.79], [-1.71, 2.56, 6.72], [0.42, 8.32, 7.36], [2.64, 4.79, 7.6], [-2.64, 2.65, 8.87], [-0.41, 1.77, 8.86], [1.77, 4.78, 9.68], [-0.46, 3.9, 9.76], [0.46, 6.1, 11.01], [-1.78, 2.59, 11.05], [0.41, 8.34, 11.86], [2.64, 4.83, 11.91], [1.73, 7.02, 13.18], [-0.41, 1.78, 13.23], [1.78, 4.79, 14.06], [-0.45, 3.91, 14.1], [0.45, 6.08, 15.36], [-1.75, 2.56, 15.42], [0.37, 8.31, 16.21], [2.68, 4.83, 16.34], [1.7, 7.02, 17.46], [-0.47, 1.77, 18.05], [1.64, 4.86, 18.43], [-0.45, 3.96, 18.34], [-0.04, 6.92, 31.7], [-2.22, 4.72, 30.41], [1.06, 5.82, 30.59], [-1.96, 2.79, 30.55], [-0.29, 4.46, 30.55], [-0.03, 6.91, 29.3], [-2.22, 4.73, 28.54], [-0.03, 6.91, 27.35], [-1.13, 3.63, 27.32], [0.22, 4.97, 27.34], [1.9, 6.66, 27.34], [-2.22, 4.72, 26.09], [-0.03, 6.91, 25.4], [-2.22, 4.72, 24.18], [1.07, 5.82, 24.13], [-1.98, 2.78, 24.19], [-0.28, 4.48, 24.14], [-0.02, 6.93, 22.91], [-2.29, 4.66, 22.27], [-0.05, 6.79, 20.98], [-1.18, 3.56, 21.09], [0.19, 4.86, 21.08], [1.87, 6.6, 20.87], [-2.13, 4.82, 19.79], [2.15, 4.73, 31.7], [-0.03, 2.53, 30.41], [3.25, 3.63, 30.59], [0.23, 0.61, 30.55], [1.9, 2.27, 30.55], [2.16, 4.72, 29.3], [-0.03, 2.54, 28.54], [2.15, 4.72, 27.35], [1.06, 1.44, 27.32], [2.41, 2.79, 27.34], [4.09, 4.47, 27.34], [-0.03, 2.54, 26.09], [2.16, 4.72, 25.4], [-0.04, 2.53, 24.18], [3.24, 3.64, 24.13], [0.21, 0.59, 24.19], [1.91, 2.29, 24.14], [2.17, 4.74, 22.89], [-0.11, 2.43, 22.27], [2.16, 4.63, 20.84], [1.03, 1.43, 21.07], [2.39, 2.71, 21.07], [4.13, 4.35, 20.54], [-0.13, 2.5, 19.65]], "largest_force_eV_per_A": 0.027}, "run_times": ["structure search with the learned potential PET-MAD and D3 (96 atoms): 189 s on 16 vCPUs (AMD EPYC).", "r²SCAN+rVV10 relaxation of a slab in our DFT code, 3 runs (48 to 96 atoms): 52 to 336 s each on 16 vCPUs (AMD EPYC, Intel Xeon).", "r²SCAN+rVV10 single point of a slab in our DFT code, 3 runs (48 to 96 atoms): 45 to 304 s each on 16 vCPUs (AMD EPYC, Intel Xeon)."]}